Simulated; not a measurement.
{"formula": "WO3", "space_group": "P2_1/c", "property": "surface energy and band edges", "of": {"face": "(0 1 0)", "termination": "W, with O at 0.42 Å beneath it as cut"}, "method": {"name": "r²SCAN on a slab, with HSE06 for the band edges that are marked so", "program": "dft", "known_error": "In our tests on ten faces, ionisation energies were on average 0.4 eV off in HSE06 and 0.8 in r²SCAN, and up to 1.1 and 1.7 too low (MgO), and seven faces' affinities 0.3 and 0.4 eV off on average, and up to 0.9 and 1.2; the surface energy is untested."}, "notes": ["The band edges are the crystal's own, and leave out the face's states in the gap.", "The cut isn't flat, but goes round some atoms.", "The cut breaks 14.7 W–O (1.82 to 2.18 Å) bonds per nm², for the two new faces together.", "The slab is bare and stoichiometric. A learned potential (PET-OMat) chose its cut and starting positions, from which r²SCAN relaxed it, with its middle held. A reconstruction may have been missed.", "The values leave out spin–orbit coupling.", "The remaining notes are on the crystal's structure and ground state.", "The gap in r²SCAN is typically 20 to 30% too narrow, by our tests."], "caution": "Some of these results are doubtful; see the notes after them.", "values": {"surface_energy_J_per_m2": 0.88, "ionisation_energy_eV": 8.68, "electron_affinity_eV": 6.46, "ionisation_energy_hse06_eV": 9.48, "electron_affinity_hse06_eV": 6.37, "gap_at_face_eV": 2.12, "filled_surface_states_above_valence_top_eV": 0.1, "tensile_surface_stress_averaged_over_directions_N_per_m": 0.8, "outer_atoms_move_out_from_slab_middle_A": {"W": -0.88}}, "structure": {"cell": {"a": 5.285, "b": 5.193, "c": 7.741, "beta": 91.37}, "sites": [["W", "4e", 0.2458, 0.2351, 0.2139], ["O", "4e", 0.0394, 0.5371, 0.2827], ["O", "4e", 0.2482, 0.1848, 0.4941], ["O", "4e", 0.4688, 0.5314, 0.7173]], "relaxed_in": "r²SCAN", "starting_structure": "a calculated one from the Materials Project", "slab": {"atoms": 48, "thickness_A": 15.6, "surface_cell": {"a": 5.29, "b": 7.74, "gamma": 91.4}}}, "ground_state": {"method": "r²SCAN", "program": "dft", "energy_above_hull_meV_per_atom": 0, "magnetic_order": "none"}, "notes_on_the_results": {"notes": ["Relaxing forms new W–O bonds of 1.84 Å in place of severed ones.", "It moves W atoms by up to 1.9 Å, so the values are of a face that has rearranged, and may no longer end as it was cut.", "The surface energy isn't converged with thickness: a thinner slab gives 1.08 J/m².", "The surface stress isn't converged with thickness: a thinner slab gives 1.3 N/m."]}, "run_times": {"this_property": ["The learned potential PET-OMat, first guess at the structure, which DFT may not use (16 atoms): 14 s on 4 vCPUs (AMD EPYC).", "The learned potential PET-OMat, screening and relaxations of candidate slabs, 3 runs (at most 128 atoms): from 1.9 min (1 face) to 15 min (13 faces) on 16 vCPUs, summing to 23 min.", "r²SCAN relaxation in a fixed cell, 6 runs (cell with vacuum): from 55 s (32 atoms, 16 k-points, 8 steps) to 9.6 min (96 atoms, 8 k-points, 6 steps) on 16 vCPUs, summing to 23 min.", "r²SCAN single point, 5 runs (cell with vacuum): from 17 s (48 atoms, 16 k-points) to 1.7 min (96 atoms, 8 k-points) on 16 vCPUs, summing to 3.5 min.", "r²SCAN single point, 7 runs: from 5 s (16 atoms, 4×4×4 k-mesh) to 36 s (32 atoms, 12 k-points, cell with vacuum) on 4 vCPUs (AMD EPYC), summing to 1.8 min.", "r²SCAN single point with band energies, 3 runs (cell with vacuum): from 39 s (48 atoms, 16 k-points, bands at 38 k-points) to 3.6 min (96 atoms, 8 k-points, bands at 18 k-points) on 16 vCPUs (AMD EPYC), summing to 5.6 min.", "r²SCAN single point with band energies, 2 runs (16 atoms, bands at 1 k-point): 5 s (48 k-points) and 5 s (32 k-points) on 4 vCPUs (AMD EPYC).", "HSE06 single point with band energies (16 atoms, 48 k-points, bands at 2 k-points): 74 s on 16 vCPUs (AMD EPYC).", "HSE06 single point, 3 runs (cell with vacuum): from 2.4 min (32 atoms, 6 k-points) to 14 min (64 atoms, 3 k-points) on 16 vCPUs (AMD EPYC), summing to 21 min.", "Together these used 21 vCPU-hours.", "These runs were for 3 cuts of its faces together."]}}